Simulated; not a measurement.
{"formula": "BaCaMgAs2", "space_group": "Cmc2_1", "property": "electronic permittivity and Born charges", "method": {"name": "HSE06 perturbation theory, with the ions held, on the structure from r²SCAN+rVV10", "program": "dft", "known_error": "In our tests of HSE06 on 19 crystals without moments, the electronic permittivity was typically 2% from the measured one, and at worst 35% too low."}, "notes": ["The indices and the reflectance, at normal incidence, hold well below the gap and above the vibrations, and the polarisability is by Clausius and Mossotti's relation. A single permittivity is a mean over directions, and the single index and the reflectance follow from the mean electronic permittivity. The principal indices are listed lowest first, and the birefringence is their spread.", "Tensors have x along a and y in the plane of a and b, and a Born tensor is that of the atom at its site's listed position, with a row for each direction of the field. An element's sites are numbered in the structure's order.", "The structure's stability wasn't tested in HSE06."], "caution": "Some of these results are doubtful; see the notes after them.", "values": {"electronic_permittivity": 7.95, "refractive_index": 2.82, "principal_refractive_indices": [2.804, 2.816, 2.838], "birefringence": 0.034, "reflectance_below_the_gap": 0.227, "electronic_polarisability_Å3_per_formula_unit": 23.3, "electronic_permittivity_tensor": [[7.93, 0, 0], [0, 8.06, 0], [0, 0, 7.86]], "born_charges_e": [{"site": "Ba", "mean": 2.66, "tensor": [[2.41, 0, 0], [0, 3.3, 0.27], [0, 0.31, 2.27]]}, {"site": "Ca", "mean": 2.05, "tensor": [[2.35, 0, 0], [0, 1.69, 0.15], [0, 0.15, 2.12]]}, {"site": "Mg", "mean": 1.61, "tensor": [[1.77, 0, 0], [0, 1.47, 0.14], [0, -0.03, 1.59]]}, {"site": "As1", "mean": -3.17, "tensor": [[-3.17, 0, 0], [0, -3.42, 0.12], [0, -0.02, -2.91]]}, {"site": "As2", "mean": -3.16, "tensor": [[-3.37, 0, 0], [0, -3.03, -0.29], [0, -0.16, -3.07]]}]}, "structure": {"cell": {"a": 4.451, "b": 17.702, "c": 7.095}, "sites": [["Ba", "4a", 0, 0.1983, 0], ["Ca", "4a", 0, 0.0257, 0.2939], ["Mg", "4a", 0, 0.4071, 0.127], ["As", "4a", 0, 0.1631, 0.5312], ["As", "4a", 0, 0.4455, 0.5034]], "relaxed_in": "r²SCAN+rVV10", "starting_structure": "a calculated one from the Open Quantum Materials Database"}, "ground_state": {"method": "r²SCAN+rVV10", "program": "dft", "energy_above_hull_meV_per_atom": 0, "magnetic_order": "none"}, "notes_on_the_results": {"notes": ["Where the gap without exact exchange is narrow or closed, as it is here, HSE06's electronic permittivity can be far off.", "The remaining notes are on the crystal's structure and ground state.", "At its size, the gap in r²SCAN+rVV10 is typically 20 to 40% too narrow, by our tests, and can be under half the real one."]}, "run_times": {"this_property": ["HSE06 single point (10 atoms, 36 k-points): 25 s on 16 vCPUs (AMD EPYC).", "HSE06 DFPT permittivity and Born charges with their ground state (10 atoms, 36 k-points, 240-point k-mesh for the field's response in a reduced basis, 672-point k-mesh for the sum of the electric susceptibility, 12-point k-mesh for the exact exchange in that response): 25 min on 32 vCPUs (AMD EPYC).", "Together these used 14 vCPU-hours."]}}